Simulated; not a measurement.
{"formula": "Ag2HgSiTe4", "space_group": "I-42m", "property": "refractive index and optical absorption", "method": {"name": "r²SCAN with spin–orbit coupling, by independent particles, with the shift that would give HSE06's gap without the coupling, and without excitons, local fields or phonons", "program": "dft"}, "notes": ["Optical spectrum by independent particles, in the DFT code with r²SCAN and spin–orbit coupling, on the structure that r²SCAN+rVV10 relaxed, without excitons, local fields or phonons. Each transition is smeared by 0.1 eV, which limits how well an onset is placed.", "The remaining notes are on the crystal's structure and ground state.", "r²SCAN+rVV10 puts Cu's and Ag's filled d levels too high, so such a compound's gap is typically 0.6 to 1.1 eV too narrow, and can close.", "With spin–orbit coupling a gap in r²SCAN+rVV10 is usually too narrow, so it needn't be nearer the real one than the gap without."], "caution": "Some of these results are doubtful; see the notes after them.", "structure": {"cell": {"a": 6.281, "c": 12.567}, "sites": [["Ag", "4d", 0, 0.5, 0.25], ["Hg", "2a", 0, 0, 0], ["Si", "2b", 0, 0, 0.5], ["Te", "8i", 0.227, 0.227, 0.3779]], "relaxed_in": "r²SCAN+rVV10", "starting_structure": "a calculated one, made by putting other elements into a structure from the Materials Project or the Crystallography Open Database and relaxing it with the learned potential PET-OMat"}, "values": {"refractive_index_at_589_nm": null, "onset_of_direct_absorption_at_1_per_μm_eV": null}, "ground_state": {"method": "r²SCAN+rVV10", "program": "dft", "energy_above_hull_meV_per_atom": 15, "magnetic_order": "none"}, "notes_on_the_results": {"notes": ["Since the unshifted direct gap with the coupling is so narrow, none of the figures in these notes is given as a value.", "Every transition is moved up by 0.43 eV, which without the coupling would make the least direct gap 0.68 eV, as in HSE06. The coupling narrows r²SCAN's least direct gap by 0.18 eV, to 0.06 eV, which the shift makes 0.49 eV. It narrows r²SCAN's band gap by 0.18 eV, and the same change turns the 0.68 eV in HSE06 into 0.49 eV.", "Averaged over polarisations, absorption reaches 1 per μm (10⁴ cm⁻¹) at 0.49 eV, which is at the band gap of 0.49 eV, and 10 per μm at 0.49 eV. At 589 nm (2.10 eV) it is 20 per μm.", "Up to 7 eV, the mean ε₂ has peaks of 7.1 at 2.4 eV and 11 at 4.1 eV.", "With the ions held, the mean permittivity is 16.06 in the static limit, for a long-wave index of 4.01 and a birefringence of 0.701. At 589 nm the mean refractive index is 3.34 (3.19 across c and 3.64 along c), with a birefringence of 0.450. That photon's energy lies above the direct gap, so the index there is the real part of a complex one, and can change fast with the wavelength. The mean index doesn't rise from 656 nm to 486, where it is 3.38 and 3.10, so it has no Abbe number.", "Sunlight (AM1.5G) offers 66.8 mA/cm² above the band gap of 0.49 eV, of which a film 500 nm thick on a mirror, with no reflection at its front, absorbs 63.7. With only the radiative loss of a perfect absorber with that gap, the film's efficiency would be 13.8%.", "Without the coupling, by the same functional and shift, absorption would reach 1 per μm at 0.68 eV, which is at its band gap of 0.68 eV; at 589 nm the absorption would be 21 per μm and the index 3.38; the film's efficiency would be 21.8%.", "The shift exceeds the unshifted direct gap with the coupling, so the strength of the absorption near the edge is uncertain. With the coupling the unshifted direct gap is under 0.15 eV. In this sum one k-point at so narrow a gap stands for its whole cell of the mesh, or is missed, so the absorption near the edge and the permittivity can be out several times over."], "on_the_method": {"known_error": "Our tests don't cover a spectrum that fails its checks."}}, "run_times": {"this_property": ["r²SCAN single point, 2 runs (8 atoms): 10 s (36 k-points) and 15 s (147 k-points) on 4 vCPUs (Intel Xeon).", "r²SCAN single point with band energies, 4 runs (8 atoms, 5×5×5 k-mesh): from 18 s (bands at 11 k-points) to 37 s (bands at 61 k-points) on 4 vCPUs (Intel Xeon), summing to 94 s.", "HSE06 single point with band energies, 2 runs (8 atoms, 75 k-points): 62 s (bands at 2 k-points) and 65 s (bands at 3 k-points) on 16 vCPUs.", "HSE06 single point (8 atoms, 75 k-points): 40 s on 16 vCPUs (Intel Xeon).", "r²SCAN+SOC single point with band energies (8 atoms, 75 k-points, with a search for the band edges): 81 s on 16 vCPUs (AMD EPYC).", "r²SCAN+SOC ground state and band symmetries (8 atoms, 4×4×4 k-mesh): 30 s on 16 vCPUs (AMD EPYC).", "r²SCAN+SOC single point with independent-particle optics (8 atoms, 245 k-points, 1,960-point k-mesh for the optics, 88 empty bands): 12 min on 16 vCPUs (Intel Xeon).", "r²SCAN single point with independent-particle optics (8 atoms, 245 k-points, 1,960-point k-mesh for the optics, 44 empty bands): 2.2 min on 16 vCPUs (Intel Xeon).", "r²SCAN single point with independent-particle optics (8 atoms, 147 k-points, 44 empty bands): 4.7 min on 4 vCPUs (Intel Xeon).", "Together these used 5.5 vCPU-hours."]}}